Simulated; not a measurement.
{"formula": "Na2CuRhF8", "space_group": "P-1", "property": "refractive index and optical absorption", "method": {"name": "r²SCAN by independent particles, moved to HSE06's gap, without excitons, local fields, phonons or spin–orbit coupling", "program": "dft", "known_error": "We have no test on magnets, and in our tests on 54 other crystals with direct gaps over 1.2 eV, it missed the refractive index measured below the gap by 3% on average."}, "notes": ["The onsets share the error of HSE06's gap. In our tests on 44 magnetic insulators of 3d metals, HSE06 missed the measured gap, mostly an edge of absorption, by 0.7 eV on average, and was usually too wide.", "The remaining notes are on the crystal's structure and ground state.", "r²SCAN can choose the wrong magnetic order, or give one to a crystal that really has none."], "caution": "Some of these results are doubtful; see the notes after them.", "values": {"refractive_index_at_long_wavelengths": 1.59, "electronic_permittivity": 2.52, "refractive_index_at_589_nm": 1.63, "refractive_index_at_589_nm_by_polarisation": {"at 44° from a": 1.54, "at 44° from b": 1.65, "at 25° from c": 1.69}, "birefringence_at_long_wavelengths": 0.127, "birefringence_at_589_nm": 0.146, "abbe_number": null, "onset_of_direct_absorption_at_1_per_μm_eV": 2.49, "onset_above_band_gap_eV": 0.0, "onset_of_direct_absorption_at_10_per_μm_eV": 4.58, "direct_absorption_at_589_nm_per_μm": 0, "efficiency_of_an_ideal_solar_cell_0.5_μm_thick_by_direct_absorption_percent": 8.1}, "structure": {"cell": {"a": 4.886, "b": 4.921, "c": 6.613, "alpha": 87.83, "beta": 87.72, "gamma": 86.41}, "sites": [["Na", "2i", 0.4834, 0.4835, 0.7608], ["Cu", "1a", 0, 0, 0], ["Rh", "1b", 0, 0, 0.5], ["F", "2i", 0.1654, 0.1547, 0.7333], ["F", "2i", 0.2024, 0.1873, 0.294], ["F", "2i", 0.2676, 0.7246, 0.0007], ["F", "2i", 0.2745, 0.7107, 0.5004]], "relaxed_in": "r²SCAN", "starting_structure": "a calculated one from the Alexandria database"}, "ground_state": {"method": "r²SCAN", "program": "dft", "energy_above_hull_meV_per_atom": 23, "magnetic_order": "antiferromagnetic", "kind_of_order_is_decided_in_this_method": false}, "notes_on_the_results": {"notes": ["Every transition is moved up by 2.00 eV, which makes the least direct gap 2.49 eV, as in HSE06. That is also its band gap.", "The transition across r²SCAN's least direct gap is forbidden or nearly so: its Kane energy 2|p|²/m is under 0.01 eV. No transition at that point up to 3.0 eV higher has a mean Kane energy of 1 eV.", "Some polarisation reaches 1 per μm at 2.49 eV, and each has done so by 2.60 eV. But they don't all reach it at once until 4.45 eV.", "Up to 9 eV, the mean ε₂, smoothed by 0.1 eV, has 5 peaks, of which the lowest in energy and the most prominent are 0.26 at 2.8 eV, 1.2 at 4.7 eV, 2.0 at 5.6 eV and 1.0 at 6.8 eV.", "The mean index rises by 0.0075 from 656 to 486 nm, for an Abbe number of 83.9, which doesn't count, since the crystal absorbs at or near those wavelengths.", "Sunlight (AM1.5G) offers 6.4 mA/cm² above the band gap of 2.49 eV, of which a film 500 nm thick on a mirror, with no reflection at its front, absorbs 4.0. With only the radiative loss of a perfect absorber with that gap, a film's efficiency would be 8.1%. That is as uncertain as the absorption near the edge.", "The shift exceeds the gap that it corrects, so the strength of the absorption near the edge is uncertain. Where that absorption is strong, the index is uncertain too, even at long wavelengths. In a magnet one shift for all transitions is crude, and those within an ion's own shell, which colour many such crystals, are missing.", "The remaining notes are on the crystal's structure and ground state.", "The magnetic order is undecided, since the lowest states are too close to rank with confidence.", "Without a U, the gap in r²SCAN of a compound with moments on an open d shell can be several times too narrow.", "The ground state leaves out spin–orbit coupling, which is strong on Rh, and can change or remove the moments, and with them the order and any gap."]}, "run_times": {"this_property": ["HSE06 single point with band energies (24 atoms, 30 k-points, bands at 8 k-points, spin-polarised): 93 s on 16 vCPUs (Intel Xeon).", "r²SCAN single point with independent-particle optics (24 atoms, 120 k-points, 30-point k-mesh for the optics, 190 bands, k·p interpolation between the k-points, spin-polarised): 82 s on 16 vCPUs (Intel Xeon).", "r²SCAN single point with independent-particle optics (24 atoms, 120 k-points, 1 k-point for the optics, 38 empty bands, spin-polarised): 45 s on 16 vCPUs (Intel Xeon).", "Together these used 59 vCPU-minutes."]}}